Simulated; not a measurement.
{"material": "amorphous SiO₂/largely crystalline HfO₂ with an oxide layer of 50% In and 50% Nb, at 10.9×10¹⁴ cations/cm²", "family": "thinner and thicker dipole layers between amorphous silica and largely crystalline hafnia", "design": {"dopant": "Nb", "codopant": "In", "share": 50, "cations": 12}, "added_cations_1e14_per_cm2": {"In": 5.44, "Nb": 5.44}, "method": "Learned potentials made this structure. NEP89 quenched the two films, and PET-MAD relaxed them, and then, with every mass set to 25 u, melted the middle of the stack at 5000 K, held it at 3200 K for 4.5 ps, cooled it to 1400 K in 9 ps and then to 100 K, and relaxed it. r²SCAN at 500 eV (PAW, Γ point, dipole correction) then relaxed it for up to 12 steps, towards 0.12 eV/Å. Atoms tagged 0 stayed where the potentials put them, and those tagged 2 moved as one body. The undoped stacks' and crystalline oxides' values were calculated beforehand in the DFT code, with the same PAW files. A threshold shift is the vacuum step of a blank, which is the same stack with a layer of HfO₂, less this stack's. The blank's layer has as many cations as this one. What HSE06 adds to the blank is taken from a blank with eight. No cell was tested for whether bonds still join the silica to the hafnia.", "check_against_measurements": "At this dose the method failed its check. With La, Al and Y, mean shifts from the blank were 0.37 V off, where predicting no shift gives 0.29, though the three came out in the measured order. From the stack with no layer, which wasn't the check's zero, they were 0.20 V off. The measured values were interpolated or scaled from other doses, and the other elements and quantities are unchecked at this one. No measured shift was compared for In. No measured shift was compared for Nb.", "limits": "There is no silicon channel, gate metal or fixed charge, and the layer was put at the interface by hand. The potentials have no explicit long-range electrostatics. PET-MAD's energies favour large dipoles more than r²SCAN's do, so it probably exaggerates differences between layers. The slab's free faces can set its gap. The melt's height is fixed by an assumed volume for each oxide, which the added thickness mostly repeats.", "note": "This is one small glass. Its step scatters from glass to glass by 0.6 to 1.2 V, depending on the layer, so only the mean of many is a prediction. A state's shares are as the DFT code divides it among the atoms, and another division would give other shares.", "zero_of_the_shifts": "The blank only adds HfO₂ to HfO₂, which should shift nothing, yet its vacuum step lies 0.41 ± 0.05 V from that of the stack with no layer, for an unknown cause. So the zero of these shifts is unsure by about that much, and those from the blank were mostly more negative than the measured ones. This layer's mean shift is negative from the blank and positive from the stack with no layer, so the calculation doesn't show which way it moves a threshold.", "threshold_shift_of_all_cells_V": {"mean": -0.185, "standard_error": 0.071, "cells": 127, "mean_from_the_stack_with_no_layer": 0.226}, "r2SCAN": {"vacuum_step_hafnia_less_silica_eV": -1.219, "slab_gap_eV": 3.38, "highest_filled_state_shares": {"O": 0.95, "Si": 0.0, "Hf": 0.01, "Nb": 0.01, "In": 0.03}, "lowest_empty_state_shares": {"O": 0.41, "Si": 0.01, "Hf": 0.02, "Nb": 0.38, "In": 0.18}, "threshold_shift_V": -0.138, "largest_force_left_eV_per_angstrom": 0.112, "dopants": {"In": {"effective_coordination_number": 5.09, "oxygen_bond_angstrom": 2.145, "share_of_its_oxygens_on_Si": 0.19, "share_of_its_oxygens_on_Hf": 0.5}, "Nb": {"effective_coordination_number": 4.2, "oxygen_bond_angstrom": 1.882, "share_of_its_oxygens_on_Si": 0.17, "share_of_its_oxygens_on_Hf": 0.35}}, "Si_O_Si_bridges": 45, "oxygens_on_one_Si": 6, "O_O_bonds": 0}, "structure_from_the_learned_potentials": {"cell_angstrom": [10.5, 10.5, 31.0], "elements": "O Si O Si O O O Si Si Si Si O O O O O O O Si O O O O O O O O Si Si O O O Si Si Si Si O O O O O Si O Si Si O O Si O O O Si Si Si O O Si O O O O O O O O O O Si Si O O Si O O O O Hf O Hf O Hf O O O O O O O Hf O O O O Hf O Hf Hf Hf Hf Hf O O O O O O O O Hf Hf O O O O O O O O Hf Hf O O Hf O Hf O O Hf O Hf O Hf O O Hf O Hf O Hf Hf O Hf O O O O O Nb Nb Nb O Nb In O O O In O In O O O In O O Nb O In Nb O O O O O O In O O O O", "tags": "111000110111011110001100110111010010110011110001111000000001000001000001122112111111121221121221221122221211112111222112122222222112112122121122111111111111111111111111111111111111", "positions_angstrom": [[9.445, 7.049, 12.256], [3.654, 2.172, 12.238], [6.806, 2.729, 10.14], [8.991, 2.382, 6.55], [5.299, 9.043, 7.449], [9.316, 6.219, 5.464], [1.309, 0.652, 14.368], [9.285, 1.646, 11.657], [4.609, 7.704, 8.032], [1.321, 3.688, 11.406], [6.676, 3.153, 11.712], [1.859, 9.84, 10.098], [9.418, 9.768, 7.811], [0.104, 2.544, 11.369], [6.887, 5.656, 9.821], [2.617, 6.032, 15.372], [4.266, 5.16, 9.808], [3.86, 3.095, 8.337], [1.38, 1.75, 6.909], [6.755, 5.609, 5.456], [2.516, 3.311, 12.448], [4.887, 7.619, 9.622], [10.026, 8.776, 5.463], [5.055, 3.831, 6.197], [7.066, 4.602, 12.335], [8.732, 1.069, 10.244], [8.08, 2.36, 7.903], [5.416, 6.209, 10.268], [10.439, 6.249, 11.319], [1.222, 7.22, 10.875], [10.437, 7.407, 7.661], [7.905, 2.254, 12.439], [5.292, 5.45, 6.13], [2.692, 6.386, 6.481], [2.576, 0.691, 9.579], [8.342, 5.941, 9.089], [5.336, 6.37, 11.875], [9.636, 5.629, 10.005], [0.071, 2.704, 6.822], [8.96, 0.892, 5.845], [1.932, 4.035, 9.926], [0.243, 10.207, 13.637], [0.609, 4.976, 12.043], [0.934, 8.82, 10.92], [9.948, 10.167, 6.313], [8.339, 5.241, 7.649], [8.464, 3.611, 5.63], [7.539, 1.568, 9.216], [5.934, 9.936, 12.462], [0.898, 9.302, 12.47], [5.164, 2.776, 12.126], [4.161, 2.634, 6.815], [5.199, 0.071, 7.964], [8.218, 5.172, 6.03], [0.951, 0.298, 6.31], [2.693, 2.35, 6.143], [10.4, 7.28, 6.03], [2.547, 5.174, 7.574], [3.906, 0.121, 8.942], [10.036, 8.903, 10.117], [8.208, 7.57, 8.93], [5.4, 6.366, 7.497], [3.919, 6.022, 5.446], [6.625, 0.3, 8.671], [1.715, 1.569, 8.472], [3.079, 1.491, 10.885], [4.995, 1.237, 6.838], [9.597, 8.398, 8.661], [3.162, 4.442, 8.901], [3.12, 7.67, 7.375], [1.366, 6.71, 5.629], [6.218, 5.8, 13.12], [3.828, 6.767, 19.727], [1.78, 9.673, 25.549], [1.781, 6.175, 25.554], [0.811, 2.709, 18.14], [1.576, 5.856, 20.039], [1.778, 2.673, 25.55], [6.764, 7.642, 21.033], [8.588, 7.894, 16.565], [4.65, 0.257, 20.314], [0.191, 6.082, 21.916], [0.239, 2.906, 21.966], [4.407, 4.325, 17.325], [4.671, 7.367, 16.89], [4.185, 4.425, 23.54], [5.662, 4.593, 19.838], [9.435, 4.431, 23.539], [2.931, 7.924, 25.125], [5.351, 9.079, 21.55], [0.034, 9.701, 21.873], [9.438, 7.923, 23.54], [4.83, 9.902, 15.385], [2.928, 0.924, 25.122], [6.706, 0.926, 23.737], [5.085, 5.987, 18.327], [0.345, 9.673, 24.02], [5.596, 6.175, 24.024], [4.292, 4.586, 21.374], [9.833, 7.838, 21.338], [9.432, 0.93, 23.537], [1.46, 4.425, 23.735], [9.471, 9.677, 25.488], [9.469, 2.678, 25.49], [8.166, 6.269, 21.538], [9.473, 6.175, 25.496], [10.477, 6.525, 15.192], [7.485, 9.988, 14.818], [3.542, 7.804, 21.496], [9.282, 4.499, 21.53], [6.71, 4.426, 23.734], [2.73, 3.979, 20.072], [8.218, 3.478, 15.506], [5.359, 6.353, 21.914], [4.181, 0.925, 23.54], [7.032, 6.175, 25.553], [4.222, 9.676, 25.498], [6.855, 5.555, 17.267], [6.66, 2.769, 19.95], [8.177, 0.926, 25.122], [2.998, 9.669, 21.009], [4.222, 6.172, 25.493], [8.181, 7.924, 25.124], [1.465, 7.924, 23.734], [2.928, 4.423, 25.124], [7.029, 2.677, 25.551], [6.712, 7.924, 23.736], [5.592, 2.676, 24.024], [7.031, 9.674, 25.55], [8.71, 0.649, 21.46], [0.098, 9.718, 18.035], [5.593, 9.674, 24.025], [0.031, 4.485, 19.952], [8.141, 9.108, 21.288], [0.342, 2.675, 24.021], [4.825, 9.778, 18.711], [8.179, 4.426, 25.123], [1.456, 0.924, 23.733], [0.979, 2.583, 20.114], [0.344, 6.176, 24.024], [8.181, 2.808, 21.368], [9.52, 3.105, 17.126], [4.187, 7.93, 23.543], [4.219, 2.674, 25.492], [3.192, 1.433, 16.553], [1.278, 7.856, 20.402], [5.111, 1.88, 18.887], [3.55, 7.626, 15.479], [0.978, 5.487, 16.274], [8.36, 6.629, 17.915], [9.999, 9.307, 14.766], [3.066, 0.376, 15.113], [1.224, 9.979, 19.898], [3.744, 1.189, 13.52], [5.273, 2.858, 21.767], [9.348, 7.286, 19.381], [9.069, 7.493, 14.185], [10.113, 1.014, 20.11], [5.762, 0.377, 17.244], [7.036, 7.206, 13.683], [9.439, 1.19, 16.184], [2.57, 1.285, 19.741], [6.156, 3.977, 15.993], [8.037, 2.975, 18.503], [6.792, 0.792, 20.609], [9.263, 9.878, 16.818], [9.604, 0.62, 12.885], [3.252, 2.785, 18.172], [6.05, 9.08, 13.936], [1.642, 5.917, 18.032], [4.44, 7.855, 13.891], [2.731, 5.958, 21.812], [9.544, 5.244, 17.407], [2.38, 9.099, 15.66], [7.734, 10.227, 17.731], [7.86, 1.59, 14.694], [0.628, 3.783, 15.836], [6.072, 1.876, 15.827], [6.695, 7.183, 19.12], [5.542, 5.144, 14.402]]}, "structure_after_r2SCAN": {"cell_angstrom": [10.5, 10.5, 31.0], "elements": "O Si O Si O O O Si Si Si Si O O O O O O O Si O O O O O O O O Si Si O O O Si Si Si Si O O O O O Si O Si Si O O Si O O O Si Si Si O O Si O O O O O O O O O O Si Si O O Si O O O O Hf O Hf O Hf O O O O O O O Hf O O O O Hf O Hf Hf Hf Hf Hf O O O O O O O O Hf Hf O O O O O O O O Hf Hf O O Hf O Hf O O Hf O Hf O Hf O O Hf O Hf O Hf Hf O Hf O O O O O Nb Nb Nb O Nb In O O O In O In O O O In O O Nb O In Nb O O O O O O In O O O O", "tags": "111000110111011110001100110111010010110011110001111000000001000001000001122112111111121221121221221122221211112111222112122222222112112122121122111111111111111111111111111111111111", "positions_angstrom": [[9.44, 7.03, 12.13], [3.624, 2.102, 12.211], [6.775, 2.682, 10.092], [8.991, 2.382, 6.55], [5.299, 9.043, 7.449], [9.316, 6.219, 5.464], [1.24, 0.541, 14.281], [9.305, 1.585, 11.583], [4.609, 7.704, 8.032], [1.33, 3.653, 11.401], [6.656, 3.045, 11.666], [1.865, 9.775, 10.019], [9.418, 9.768, 7.811], [0.114, 2.51, 11.356], [6.899, 5.64, 9.806], [2.549, 5.748, 15.011], [4.283, 5.15, 9.757], [3.86, 3.095, 8.337], [1.38, 1.75, 6.909], [6.755, 5.609, 5.456], [2.527, 3.277, 12.446], [4.894, 7.615, 9.618], [10.026, 8.776, 5.463], [5.055, 3.831, 6.197], [7.054, 4.485, 12.282], [8.771, 1.057, 10.152], [8.08, 2.36, 7.903], [5.425, 6.185, 10.213], [10.455, 6.194, 11.252], [1.237, 7.147, 10.774], [10.437, 7.407, 7.661], [7.895, 2.133, 12.348], [5.292, 5.45, 6.13], [2.692, 6.386, 6.481], [2.555, 0.656, 9.554], [8.342, 5.941, 9.089], [5.296, 6.244, 11.804], [9.651, 5.566, 9.95], [0.071, 2.704, 6.822], [8.96, 0.892, 5.845], [1.942, 4.03, 9.93], [0.215, 10.079, 13.523], [0.608, 4.944, 12.026], [0.968, 8.747, 10.858], [9.948, 10.167, 6.313], [8.339, 5.241, 7.649], [8.464, 3.611, 5.63], [7.544, 1.548, 9.186], [5.85, 9.826, 12.245], [0.985, 9.196, 12.412], [5.155, 2.655, 12.1], [4.161, 2.634, 6.815], [5.199, 0.071, 7.964], [8.218, 5.172, 6.03], [0.951, 0.298, 6.31], [2.693, 2.35, 6.143], [10.4, 7.28, 6.03], [2.547, 5.174, 7.574], [3.906, 0.121, 8.942], [10.044, 8.883, 10.114], [8.208, 7.57, 8.93], [5.4, 6.366, 7.497], [3.919, 6.022, 5.446], [6.625, 0.3, 8.671], [1.715, 1.569, 8.472], [3.002, 1.466, 10.863], [4.995, 1.237, 6.838], [9.597, 8.398, 8.661], [3.162, 4.442, 8.901], [3.12, 7.67, 7.375], [1.366, 6.71, 5.629], [6.152, 5.65, 13.037], [3.677, 6.481, 19.398], [1.605, 9.345, 25.189], [1.606, 5.847, 25.193], [0.718, 2.442, 17.789], [1.408, 5.543, 19.704], [1.603, 2.345, 25.19], [6.6, 7.363, 20.727], [8.442, 7.681, 16.261], [4.471, 0.016, 20.092], [0.022, 5.76, 21.555], [0.077, 2.603, 21.61], [4.264, 4.076, 17.028], [4.564, 7.112, 16.574], [4.01, 4.098, 23.18], [5.52, 4.306, 19.521], [9.259, 4.103, 23.178], [2.755, 7.596, 24.765], [5.195, 8.804, 21.278], [-0.117, 9.399, 21.516], [9.263, 7.595, 23.18], [4.765, 9.646, 15.174], [2.752, 0.596, 24.762], [6.53, 0.598, 23.376], [4.949, 5.741, 18.023], [0.169, 9.345, 23.66], [5.42, 5.847, 23.664], [4.131, 4.277, 21.033], [9.679, 7.534, 20.998], [9.256, 0.602, 23.177], [1.285, 4.098, 23.375], [9.296, 9.349, 25.128], [9.294, 2.35, 25.129], [8.006, 5.97, 21.173], [9.298, 5.847, 25.135], [10.457, 6.408, 14.966], [7.426, 9.752, 14.566], [3.364, 7.5, 21.166], [9.11, 4.194, 21.173], [6.534, 4.098, 23.374], [2.576, 3.696, 19.734], [8.076, 3.248, 15.248], [5.193, 6.046, 21.567], [4.006, 0.597, 23.179], [6.857, 5.847, 25.192], [4.047, 9.348, 25.137], [6.74, 5.281, 16.998], [6.507, 2.486, 19.616], [8.001, 0.598, 24.761], [2.834, 9.382, 20.753], [4.047, 5.845, 25.133], [8.006, 7.596, 24.764], [1.29, 7.596, 23.374], [2.752, 4.095, 24.764], [6.853, 2.349, 25.191], [6.537, 7.596, 23.375], [5.416, 2.348, 23.663], [6.856, 9.346, 25.19], [8.536, 0.355, 21.11], [0.013, 9.438, 17.749], [5.418, 9.346, 23.664], [-0.141, 4.17, 19.592], [7.99, 8.809, 20.942], [0.167, 2.348, 23.66], [4.64, 9.511, 18.5], [8.004, 4.098, 24.763], [1.281, 0.596, 23.373], [0.812, 2.262, 19.77], [0.169, 5.848, 23.664], [7.998, 2.509, 21.057], [9.408, 2.911, 16.831], [4.012, 7.603, 23.182], [4.043, 2.347, 25.132], [3.119, 1.068, 16.437], [1.151, 7.547, 20.09], [4.948, 1.616, 18.595], [3.463, 7.35, 15.141], [0.912, 5.235, 15.934], [8.221, 6.381, 17.592], [9.938, 9.166, 14.604], [2.995, 0.117, 14.94], [1.097, 9.681, 19.602], [3.69, 1.052, 13.425], [5.056, 2.501, 21.396], [9.226, 7.01, 19.049], [8.972, 7.366, 14.057], [9.937, 0.725, 19.755], [5.613, 0.088, 17.041], [6.965, 7.029, 13.567], [9.314, 0.97, 15.962], [2.421, 1.007, 19.5], [6.025, 3.698, 15.764], [7.906, 2.754, 18.204], [6.639, 0.502, 20.269], [9.143, 9.66, 16.584], [9.606, 0.47, 12.718], [3.115, 2.55, 17.896], [5.956, 8.904, 13.68], [1.551, 5.601, 17.7], [4.333, 7.72, 13.569], [2.566, 5.643, 21.468], [9.431, 5.03, 17.071], [2.288, 8.815, 15.337], [7.605, 9.971, 17.496], [7.728, 1.34, 14.503], [0.444, 3.562, 15.464], [5.952, 1.605, 15.633], [6.557, 6.935, 18.806], [5.398, 4.993, 14.268]]}, "run_times": ["melt and quench of 2 cells with the learned potential PET-MAD, 64 runs (180 atoms): 2,372 to 5,645 s each on 4 vCPUs (AMD EPYC, Intel Xeon).", "r²SCAN relaxation, 128 runs (180 atoms): 135 to 1,018 s each on 16 vCPUs (AMD EPYC, Intel Xeon).", "HSE06 single point, 4 runs (180 atoms): 771 to 895 s each on 16 vCPUs (AMD EPYC)."]}